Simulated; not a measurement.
{"formula": "C3H9NO3S", "space_group": "P2_12_12_1", "property": "effective masses", "method": {"name": "r²SCAN+rVV10 without spin–orbit coupling or phonons, as the bare bands' conductivity masses, averaged over each edge's carriers at 300 K", "program": "The DFT code and BoltzTraP2 26.3.1"}, "notes": ["A carrier's mass is the harmonic mean over directions.", "The distance to the next band is the least at one k-point, among the states within 0.1 eV of the edge.", "Values are capped at 50 mₑ. A heavier mass is only rough, and the interpolation's noise can make it far too light.", "Coordinates of k are in the reciprocal axes of the conventional cell.", "The remaining notes are on the crystal's structure and ground state.", "In a crystal of molecules, the gap in r²SCAN+rVV10 was typically 35 to 45% narrower than by G₀W₀ in our tests."], "caution": "Some of these results are doubtful; see the notes after them.", "structure": {"cell": {"a": 5.338, "b": 8.867, "c": 11.828}, "sites": [["C", "4a", 0.1821, 0.1436, 0.0979], ["C", "4a", 0.1889, 0.8678, 0.0609], ["C", "4a", 0.2082, 0.7363, 0.6741], ["H", "4a", -0.0174, 0.13, 0.1132], ["H", "4a", -0.0073, 0.8612, 0.0847], ["H", "4a", 0.0067, 0.7215, 0.6619], ["H", "4a", 0.011, 0.9964, 0.6005], ["H", "4a", 0.2149, 0.0254, 0.7083], ["H", "4a", 0.2035, 0.8896, 0.9706], ["H", "4a", 0.2149, 0.1677, 0.0088], ["H", "4a", 0.2146, 0.2354, 0.585], ["H", "4a", 0.2431, 0.7631, 0.763], ["O", "4a", 0.1206, 0.9219, 0.3323], ["O", "4a", 0.2022, 0.4784, 0.0294], ["O", "4a", 0.2335, 0.4538, 0.728], ["N", "4a", 0.1967, 0.0041, 0.6226], ["S", "4a", 0.1497, 0.4427, 0.148]], "relaxed_in": "r²SCAN+rVV10", "starting_structure": "a measured one from the Crystallography Open Database"}, "values": {"electron_mass_mₑ": 2.1, "electron_masses_by_direction_mₑ": {"along c": 1.4, "along a": 1.7, "along b": 6.6}, "electron_density_of_states_mass_mₑ": 3.3, "effective_density_of_conduction_states_at_300_K_per_cm3": 1.5e+20, "conduction_bottom_at": "near k = (0, 0.25, 0)", "distance_to_the_next_conduction_band_eV": 0.0, "hole_mass_mₑ": 7.7, "hole_masses_by_direction_mₑ": {"along c": 2.7, "along b": "over 50", "along a": "over 50"}, "hole_density_of_states_mass_mₑ": 14, "effective_density_of_valence_states_at_300_K_per_cm3": 1.4e+21, "valence_top_at": "Γ", "distance_to_the_next_valence_band_eV": 0.0}, "ground_state": {"method": "r²SCAN+rVV10", "program": "dft", "energy_above_hull_meV_per_atom": 128, "magnetic_order": "none"}, "notes_on_the_results": {"notes": ["The valence band comes within 0.02 eV of its top at a point near k = (0, 0.25, 0) too.", "Holes, whose edge lies at Γ: 2.68 mₑ along c, 96 along b and 140 along a, with a harmonic mean of 7.67. Their band comes within 0.02 eV of that edge at a point near k = (0, 0.25, 0), where the gap counts as direct. Their density-of-states mass, with all bands and valleys, is 14.3 mₑ. At the edge's own wavevector, the next band lies 0.05 eV lower. Among the states within 0.1 eV of the edge, that vertical distance falls to zero.", "The remaining notes are on the crystal's structure and ground state.", "Its volume ends 6% smaller than in the measured structure from which it began. The calculation leaves out thermal and zero-point expansion."], "on_the_method": {"known_error": "We have no test on crystals of molecules or on bands as narrow as its holes', whose masses depend strongly on the functional, and whose real carriers often hop as small polarons."}}, "run_times": {"this_property": ["r²SCAN+rVV10 single point with band energies, 7 runs (68 atoms, 24 k-points): from 9 s (bands at 1 k-point) to 2.2 min (bands at 154 k-points) on 16 vCPUs, summing to 8.8 min.", "BoltzTraP2, band interpolation and Boltzmann transport (68 atoms, 8 bands, 582 irreducible k-points): 10 s on 4 vCPUs (AMD EPYC).", "Together these used 2.4 vCPU-hours."]}}